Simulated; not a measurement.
{"formula": "CdTe", "space_group": "F-43m", "property": "a dopant's or impurity's charge states, levels and formation energy", "of": {"defect": "As on Cd's site"}, "series": ["Guests on Cd's site in CdTe (F-43m)", "As on Cd's site in different crystals"], "results": {"r²SCAN+rVV10": {"method": {"name": "r²SCAN+rVV10 supercell at one k-point, searched from several starting structures in PBEsol, corrected for its size, and set against HSE06's band edges, with the energies of the states that are stable or nearly so from a larger supercell of 128 atoms at four k-points", "program": "VASP 6.6.1 for the supercells and the alignment of the band edges, and our DFT code for the host's permittivities, gap in HSE06 and competing phases, with our own scripts for the search, the relaxations and the size correction", "known_error": "As it's run here, against 16 measured levels of s and p elements on a site (12 in Si or Ge), this method was 0.09 eV off on average, or 7% of the gap (34% at worst), where guessing mid-gap is 31% off. That passed our mark. It gave no value for 2 more. The tests of the method as it's run here weren't blind: the calculation, and our rules for which values count, were refined after results on those cases had been seen, though nothing was fitted to them. Formation energies were checked only for 8 interstitial 3d metals in Si, and were 0.43 eV (16%) from measured ones on average, and mostly too low.", "formation_energies": "They are VASP's, all raised by 0.02 eV, which is our DFT code's difference from it on single points at a charge of +1, each with its own elements. That is because VASP's PAW files here are lighter."}, "values": {"host_band_gap_in_HSE06_eV": 1.57, "stable_charges": [1, 0], "further_charges_may_be_stable": true, "transition_levels": [{"charges": "+1/0", "rests_on": "the carrier's orbital in the distorted cell without it, which avoids self-interaction", "above_valence_band_eV": 1.1, "below_conduction_band_eV": 0.48, "kind": "electron localised at the defect"}], "formation_energy_with_fermi_level_at_valence_band_top_eV": {"+1": 0.42, "0": 1.51, "-1": 3.11}, "formation_energy_with_fermi_level_in_mid_gap_eV": 1.21, "growth_for_these_energies": {"favours_the_defect": "most", "chemical_potentials_from_elements_at_0_K_eV": {"As": 0.0, "Cd": -1.02}, "in_equilibrium_with": ["elemental As", "solid As₂Te₃ from the Materials Project"]}, "unpaired_electrons": {"+1": 0, "0": 1}, "capture_of_a_carrier": {"charge_before": 0, "captures": "hole", "zero_phonon_line_eV": 1.1, "relaxation_energy_eV": 0.66, "mean_phonon_energy_meV": 11, "huang_rhys_factor": 60.3, "classical_barrier_to_nonradiative_capture_eV": 0.07, "emission_peak_if_radiative_eV": null, "emission_width_at_300_K_eV": null}}, "bader_charges": {"method": "Bader's partition of r²SCAN+rVV10's density in our DFT code, on VASP's structures and spins, in units of e. They are usually much smaller than formal charges.", "by_the_cell's_charge": {"+1": {"guest": 0.29, "atom_that_it_replaces": 0.61, "nearest_neighbours": [{"element": "Te", "count": 4, "mean_charge": -0.45, "in_the_perfect_crystal": -0.61}]}}}, "second_code": {"method": "Our DFT code repeated the stable states in r²SCAN+rVV10 as single points on VASP's structures and spins, with its own PAW files and its own energies of the elements. It then searched each for a lower electronic state, with the spin free and the atoms held. The structures, the band edges, any change in a larger supercell and any hydrogen-like estimate are taken from the first calculation, so those aren't checked. For a localised carrier only the closed shell at its structure was repeated, since its energy is taken from that.", "levels_above_valence_band": {"(+1/0)": {"VASP_eV": 1.1, "dft_eV": 1.1, "difference_as_percent_of_the_gap": 0.0}}, "formation_energy_from_the_elements_in_mid_gap": {"VASP_eV": 2.21, "dft_eV": 2.23, "difference_as_percent": 0.7}, "search_by_charge": {"+1": "It found no state more than 0.05 eV lower."}}}, "HSE06": {"method": {"name": "HSE06 supercell at one k-point, with the atoms relaxed from where r²SCAN+rVV10 left them after a search in PBEsol, and corrected for its size, with r²SCAN+rVV10's changes of energy in a larger supercell of 128 atoms at four k-points", "program": "Our DFT code, after the semilocal runs in VASP 6.6.1, with our own scripts for the search, the relaxations and the size correction", "known_error": "As it's run here, against 18 measured levels of s and p elements on a site (13 in Si or Ge), this method was 0.08 eV off on average, or 9% of the gap (36% at worst), and mostly too high, where guessing mid-gap is 32% off. That passed our mark. The tests of the method as it's run here weren't blind: the calculation, and our rules for which values count, were refined after results on those cases had been seen, though nothing was fitted to them."}, "values": {"host_band_gap_eV": 1.57, "stable_charges": [1, 0, -1], "further_charges_may_be_stable": true, "transition_levels": [{"charges": "+1/0", "above_valence_band_eV": 1.25, "below_conduction_band_eV": 0.32}, {"charges": "0/-1", "above_valence_band_eV": 1.54, "below_conduction_band_eV": 0.03}], "capture_of_a_carrier": {"charge_before": 0, "captures": "hole", "zero_phonon_line_eV": 1.25, "relaxation_energy_eV": 0.79, "mean_phonon_energy_meV": 11, "huang_rhys_factor": 70.6, "classical_barrier_to_nonradiative_capture_eV": 0.07, "emission_peak_if_radiative_eV": null, "emission_width_at_300_K_eV": null}}}, "DD-RSH-CAM": {"method": {"name": "DD-RSH-CAM supercell at one k-point, with the atoms relaxed from where r²SCAN+rVV10 left them after a search in PBEsol, and corrected for its size, with r²SCAN+rVV10's changes of energy in a larger supercell of 128 atoms at four k-points", "program": "Our DFT code, after the semilocal runs in VASP 6.6.1, with our own scripts for the search, the relaxations and the size correction", "known_error": "As it's run here, against 16 measured levels of s and p elements on a site (13 in Si or Ge), this method was 0.10 eV off on average, or 10% of the gap (42% at worst), and mostly too high, where guessing mid-gap is 31% off. That passed our mark. It gave no value for 2 more. The tests of the method as it's run here weren't blind: the calculation, and our rules for which values count, were refined after results on those cases had been seen, though nothing was fitted to them."}, "values": {"host_band_gap_eV": 1.96, "stable_charges": [1, 0, -1], "further_charges_may_be_stable": true, "transition_levels": [{"charges": "+1/0", "above_valence_band_eV": 1.43, "below_conduction_band_eV": 0.53}, {"charges": "0/-1", "above_valence_band_eV": 1.75, "below_conduction_band_eV": 0.21}], "capture_of_a_carrier": {"charge_before": 0, "captures": "hole", "zero_phonon_line_eV": 1.43, "relaxation_energy_eV": 0.8, "mean_phonon_energy_meV": 11, "huang_rhys_factor": 70.6, "classical_barrier_to_nonradiative_capture_eV": 0.12, "emission_peak_if_radiative_eV": 0.63, "emission_width_at_300_K_eV": 0.48}}}}, "agreement": "The functionals r²SCAN+rVV10, HSE06 and DD-RSH-CAM agree that this defect can turn positive (a donor level), but not on whether it can also turn negative (an acceptor level): in r²SCAN+rVV10 it is stable at a charge of +1 and 0; in HSE06 and DD-RSH-CAM at +1, 0 and −1. A level counts here however deep it is, and needn't dope the crystal. Further charges may be stable in each. Of the levels that can be compared, (+1/0) differs most: r²SCAN+rVV10, HSE06 and DD-RSH-CAM put it 70%, 80% and 73% of the way up their gaps, and differ by 10% of the gap. These results aren't independent: the hybrids start from r²SCAN+rVV10's structures and spins, or from each other's, and try no other charge, and r²SCAN+rVV10 takes HSE06's band edges.", "formation_energy_from_the_elements_in_mid_gap": {"about": "The guest comes from its element at 0 K, and any atom that it replaces returns to its own, so no compound limits their chemical potentials. The Fermi level is in the middle of HSE06's gap, and each method has its own lowest charge there. The elements have r²SCAN's structures and magnetic orders in each method, but for weak moments and moves worth under 0.05 eV, and any change that r²SCAN found in a larger supercell is added in each. Unless it's noted otherwise, the r²SCAN and rev-vdW-DF2 values are VASP's, shifted by our DFT code's difference from it on single points in r²SCAN. The HSE06 value comes from the same code and supercells as its levels, with no dispersion forces. The rev-vdW-DF2 value comes from single points in VASP on r²SCAN's structures and spins, at each charge within 0.5 eV of the lowest in r²SCAN. HSE06's and rev-vdW-DF2's formation energies haven't been checked against measurements.", "r²SCAN+rVV10": {"program": "VASP, shifted towards our DFT code", "charge": 1, "energy_eV": 2.23}, "HSE06": {"program": "our DFT code", "charge": 1, "energy_eV": 2.36, "by_charge_with_fermi_level_at_valence_band_top_eV": {"+1": 1.57, "0": 2.83, "−1": 4.37}}, "rev-vdW-DF2": {"program": "VASP, shifted towards our DFT code", "charge": 1, "energy_eV": 1.77}, "agreement": {"on_the_sign": "they agree", "spread_eV": 0.59, "spread_as_percent_of_the_mean_size": 28}}, "explaining_quantities": {"about": "These are for the first supercell, and the charges that came out stable, except those whose energy is only an estimate. Each functional relaxes from the last one's structure, and stops once it's predicted to gain under 8 meV more (16 in r²SCAN, after its first step), so distances may be a few hundredths of an Å off its own minimum, or still the last one's. One k-point can split bonds that should be equal, by as much as 6% for a soft centre in a narrow gap, and so a splitting of that size doesn't show a real distortion. A guest's move off its site may be false too. Orbitals are Kohn–Sham ones at the supercell's one k-point, which misses the band edges, and count from that functional's own valence-band top with no correction for the cell's charge, so they aren't transition levels. The nearest atoms needn't all be bonded.", "host_band_edges_on_r²SCAN+rVV10's_structure_with_the_mean_potentials_aligned": {"r²SCAN+rVV10": {"valence_band_top_eV": 0.0, "conduction_band_bottom_eV": 1.17}, "HSE06": {"valence_band_top_eV": -0.25, "conduction_band_bottom_eV": 1.32}}, "host_static_permittivity_in_r²SCAN_principal_values": [10.4, 10.4, 10.4], "r²SCAN+rVV10": {"moments_and_shares": "within VASP's atomic spheres", "nearest_atoms_of_the_replaced_atom_Å": {"Te": [2.81, 2.82, 2.83, 2.83]}, "by_charge": {"+1": {"no_atom_moved_in_this_functional": true, "nearest_atoms_Å": {"Te": [2.76, 2.78, 2.85, 2.86]}, "guest_off_its_site_Å": 0.08, "largest_move_of_a_host_atom_Å": 0.13, "the_cell's_moment_μB": 0, "highest_filled_orbital": {"eV": -0.12, "percent_on_the_guest": 0}, "lowest_empty_orbital": {"eV": 1.59, "percent_on_the_guest": 40}}, "0": {"nearest_atoms_Å": {"Te": [2.76, 2.81, 2.83, 3.23]}, "guest_off_its_site_Å": 0.77, "largest_move_of_a_host_atom_Å": 0.35, "percent_of_the_trapped_carrier_on_the_guest": 47}}}, "HSE06": {"moments_and_shares": "Hirshfeld's and Voronoi's, in our DFT code", "nearest_atoms_of_the_replaced_atom_Å": {"Te": [2.81, 2.82, 2.83, 2.83]}, "by_charge": {"+1": {"nearest_atoms_Å": {"Te": [2.73, 2.75, 2.84, 2.84]}, "guest_off_its_site_Å": 0.09, "largest_move_of_a_host_atom_Å": 0.16, "the_cell's_moment_μB": 0, "highest_filled_orbital": {"eV": -0.05, "percent_on_the_guest": 10}, "lowest_empty_orbital": {"eV": 2.07, "percent_on_the_guest": 34}}, "0": {"nearest_atoms_Å": {"Te": [2.74, 2.8, 2.81, 3.26]}, "guest_off_its_site_Å": 0.79, "largest_move_of_a_host_atom_Å": 0.33, "the_cell's_moment_μB": 1, "moment_on_the_guest_μB": 0.6, "highest_filled_orbital": {"eV": 0.5, "percent_on_the_guest": 41}, "lowest_empty_orbital": {"eV": 1.95, "percent_on_the_guest": 52}}, "-1": {"nearest_atoms_Å": {"Cd": [2.67], "Te": [2.74, 2.83, 2.9]}, "guest_off_its_site_Å": 1.04, "largest_move_of_a_host_atom_Å": 1.25, "the_cell's_moment_μB": 0, "highest_filled_orbital": {"eV": 0.52, "percent_on_the_guest": 29}, "lowest_empty_orbital": {"eV": 2.43, "percent_on_the_guest": 26}}}}, "DD-RSH-CAM": {"moments_and_shares": "Hirshfeld's and Voronoi's, in our DFT code", "nearest_atoms_of_the_replaced_atom_Å": {"Te": [2.81, 2.82, 2.83, 2.83]}, "by_charge": {"+1": {"nearest_atoms_Å": {"Te": [2.72, 2.74, 2.82, 2.82]}, "guest_off_its_site_Å": 0.09, "largest_move_of_a_host_atom_Å": 0.17, "the_cell's_moment_μB": 0, "highest_filled_orbital": {"eV": 0.01, "percent_on_the_guest": 11}, "lowest_empty_orbital": {"eV": 2.4, "percent_on_the_guest": 34}}, "0": {"nearest_atoms_Å": {"Te": [2.72, 2.79, 2.8, 3.25]}, "guest_off_its_site_Å": 0.8, "largest_move_of_a_host_atom_Å": 0.36, "the_cell's_moment_μB": 1, "moment_on_the_guest_μB": 0.6, "highest_filled_orbital": {"eV": 0.54, "percent_on_the_guest": 41}, "lowest_empty_orbital": {"eV": 2.27, "percent_on_the_guest": 51}}, "-1": {"nearest_atoms_Å": {"Cd": [2.69], "Te": [2.73, 2.81, 2.89]}, "guest_off_its_site_Å": 1.04, "largest_move_of_a_host_atom_Å": 1.24, "the_cell's_moment_μB": 0, "highest_filled_orbital": {"eV": 0.6, "percent_on_the_guest": 29}, "lowest_empty_orbital": {"eV": 2.78, "percent_on_the_guest": 28}}}}}, "structure": {"host": {"relaxed_in": "r²SCAN+rVV10", "relaxed_by": "our DFT code", "cell": {"a": 6.517}, "sites": [["Cd", "4a", 0, 0, 0], ["Te", "4c", 0.25, 0.25, 0.25]], "starting_structure": "a measured one from the Crystallography Open Database"}, "defect_in_r²SCAN+rVV10": {"supercell_vectors_Å": [[9.775, 0.0, -9.775], [0.0, 9.775, -9.775], [9.775, 9.775, 0.0]], "the_16_nearest_atoms_from_the_guest_by_charge_Å": {"+1": [["Te", 1.56, 1.65, 1.56], ["Te", -1.56, 1.69, -1.55], ["Te", 1.72, -1.55, -1.66], ["Te", -1.67, -1.56, 1.72], ["Cd", -3.26, -3.2, 0.01], ["Cd", 0.03, -3.21, -3.26], ["Cd", -3.24, 0.04, -3.24], ["Cd", 3.3, -3.2, 0.04], ["Cd", 0.03, -3.2, 3.31], ["Cd", 3.27, 0.04, 3.27], ["Cd", 0.08, 3.35, -3.26], ["Cd", -3.29, 0.12, 3.33], ["Cd", 3.33, 0.13, -3.29], ["Cd", -3.27, 3.36, 0.07], ["Cd", -0.05, 3.35, 3.29], ["Cd", 3.29, 3.35, -0.04]], "0": [["Te", -1.23, 2.15, -1.21], ["Te", -1.4, -1.13, 2.16], ["Te", 2.19, -1.13, -1.39], ["Te", 1.81, 1.98, 1.79], ["Cd", 0.45, -2.73, -2.92], ["Cd", -2.93, -2.74, 0.42], ["Cd", -2.88, 0.56, -2.88], ["Cd", 0.37, -2.72, 3.69], ["Te", -1.22, -4.27, -1.23], ["Cd", 3.71, -2.73, 0.38], ["Cd", 0.44, 3.81, -2.85], ["Te", -1.23, -1.08, -4.49], ["Cd", -2.86, 3.82, 0.45], ["Te", -4.5, -1.08, -1.24], ["Cd", -2.93, 0.64, 3.74], ["Cd", 3.75, 0.63, -2.93]]}}}, "notes": {"on all the methods": ["Charges from +3 to −1 were calculated, in a supercell of 54 atoms whose images lie 13.8 Å apart. There, at one mean-value k-point, away from Γ, VASP relaxed 53 defect structures with PBEsol, and then, with r²SCAN+rVV10, the best at each charge that the defect held. A relaxation stops, often at its first step in the second functional, once it is predicted to gain under 4 meV more in the first or 8 meV in the second (16 after its first step), and that gain is counted. One that runs out of steps may have up to 50 meV left. The size correction (after Kumagai and Oba) uses a static permittivity of 10.4. Of the structures in PBEsol, 28 began from random distortions, at charges of +1, 0 and −1. Where PBEsol left other forms near the best there, the lowest few were relaxed in r²SCAN+rVV10 too. Last, four in PBEsol began from the best structure of a nearby charge. That stage, with its finds carried to nearby charges, lowered the first supercell's own state by 0.24 eV at −1.", "Only the nearest neighbours are listed, so longer bonds may be left out.", "Every value leaves out spin–orbit coupling, which in r²SCAN+rVV10 narrows the host's gap by 0.26 eV (22%).", "The host was relaxed with its symmetry kept. On a coarser k-mesh that both codes took, VASP's gap with the supercell's PAW files differs from our DFT code's in HSE06 by −0.092 eV (−5.8%), and in DD-RSH-CAM by −0.060 eV (−3.1%). The conduction-band bottom is set by our DFT code's gap, so depths below it from VASP's cells would change by as much against VASP's own.", "DD-RSH-CAM's share of exact exchange comes from the electronic permittivity in r²SCAN, and wasn't made self-consistent. Fitted to the screening in the random-phase approximation on r²SCAN's bands, its inverse range is 1.14 Å⁻¹.", "The search can still miss a lower structure. In 91 settled defects of a random sample, twelve further random starting structures at each charge that they held lowered the least energy at some Fermi level by over 0.1 eV in 11, in r²SCAN's first supercell. The median of those falls was 0.4 eV (17% of the gap), and the largest 1.9 eV. Counting unstable charges too, 27 of 424 states fell by over 0.1 eV. This record's values include no such further random structures.", "At a charge of −1, the stage with random starts replaced the search's earlier state, for a gain of under 0.5 eV. That earlier state didn't go on to any larger supercell or hybrid, where it could be the lower. ", "To scale any error here, 0.1 eV is 6.3% of this crystal's gap in HSE06. The tests and other runs of ours that the methods' notes cite mostly used earlier builds of the programs."], "on r²SCAN+rVV10": ["Aligned by the mean electrostatic potential, HSE06's valence-band top lies 0.25 eV below r²SCAN+rVV10's, and its conduction-band bottom 0.15 eV above r²SCAN+rVV10's, whose gap is 1.17 eV with the supercell's settings. Unless it is said below, a deep level stays put while those edges move, so its depth changes by that edge's shift.", "With r²SCAN+rVV10, VASP also relaxed the states that are stable or nearly so in a larger supercell, of 128 atoms whose images lie 18.4 Å apart, and corrected them likewise. That changed their energies by +0.06 eV at +1, +0.16 eV at 0, +0.14 eV at 0 with the electron trapped and +0.16 eV at −1. In that cell they and the perfect crystal were last relaxed with four k-points in place of one, which by itself changed their energies by up to 0.04 eV, except that a state with a trapped or a widely spread carrier kept one, and takes that change from a state without it. The results include those changes, while the structures and the relaxation that follows a capture are the first cell's. Any other charge takes the change of the nearest one that was repeated without a trapped carrier. Counting from the valence-band top, the first cell alone gave (+1/0) at 1.02 eV; (0/−1) unsettled at 1.57 eV.", "At the level (+1/0) the electron is localised on and around one As (one with 4 Te neighbours). Its energy is taken from the orbital that it fills, in the distorted cell with that orbital empty, since r²SCAN would spread it out, and moves with the conduction-band bottom from r²SCAN to HSE06. It isn't known whether the defect can turn negative, since no starting structure put a second electron into the first one's distortion.", "At a charge of +1, it has 4 Te at 2.76 to 2.86 Å, where Cd had 4 Te at 2.82 Å. At a charge of 0 the defect has the localised electron. 47% of its orbital is on one As, with 24% on one Te nearby. The As's 4 bonds to Te, of 2.76 to 2.86 Å, change by between −0.04 and +0.47 Å. The As moves 0.61 Å relative to those neighbours.", "At a charge of −1 it or the atoms near it can rearrange, but the best such structure that was found misses being stable by 0.02 eV where it comes nearest: it has 1 Cd at 2.67 Å and 3 Te at 2.76 to 2.91 Å, where Cd had 4 Te at 2.82 Å (of which 1 Te is now 3.48 Å away), and lies 1.0 Å off the site, and one Cd atom has moved 1.3 Å towards the defect's site.", "At a charge of 0 the defect can capture a hole from the valence-band top, which frees 1.10 eV. The atoms then move, by 8.3 amu^½ Å in mass-weighted distance, and give 0.66 eV to phonons, so the emission peaks at 0.44 eV. Of that relaxation, 0.05 eV is the correction for the cell's size, mostly for the ions' polarisation beyond it. The motion and its forces are only those within the cell. By the forces that set off that motion, the phonons' mean energy is 11 meV, and so the Huang–Rhys factor is 60. That makes the band 0.20 eV wide at half its height in the cold, and 0.44 eV at 300 K. The two states' parabolas cross 0.07 eV up, which is the classical barrier to capture without light. Any error in HSE06's gap passes into these energies. Stiff modes rule the phonons' mean energy, so the Huang–Rhys factor is a lower bound. By these energies so much of what the capture frees goes to phonons that it would hardly give light, so its peak and width are only for information. In our tests of an earlier version of this method in GaN, emission peaks were 0.15 to 0.9 eV too low, or 4 to 26% of its gap. This capture's relaxation rests on one k-point in the first supercell, and has no usable check on more. ", "The chemical potentials rest on energies at 0 K in r²SCAN+rVV10, by our DFT code, of the elements, the host and any competing phases, each relaxed within its symmetry and searched for lower magnetic states in small cells. Those phases were picked from lists of known and predicted crystals by earlier calculations and learned potentials' estimates, so one may have been missed. Unmeasured cells that seem to be only the host with a little of the guest weren't counted."], "on HSE06": ["Our DFT code then relaxed the perfect cell and four of the defect's structures in HSE06, on the same lattice but without dispersion forces. The perfect cell's atoms hardly moved. The valence-band top is the perfect cell's highest level, moved by HSE06's step from its k-point to the true top, and the gap of 1.6 eV is HSE06's by our DFT code.", "At each structure's end our DFT code searched for a lower electronic state, with the net spin free. The atoms were held in that search, so it can miss a state that is lower only once they have moved. For the states that count it found none more than 0.03 eV lower.", "With r²SCAN+rVV10, VASP also relaxed the states that are stable or nearly so in a larger supercell, of 128 atoms whose images lie 18.4 Å apart, and corrected them likewise. That changed their energies by +0.06 eV at +1, +0.14 eV at 0 and +0.16 eV at −1. In that cell they and the perfect crystal were last relaxed with four k-points in place of one, which by itself changed their energies by up to 0.04 eV, except that a state with a trapped or a widely spread carrier kept one, and takes that change from a state without it. HSE06 wasn't run in that cell, and its energies at those charges are given the same changes. Any other charge takes the change of the nearest one that was repeated without a trapped carrier. Where its own electron is spread and not trapped, that state takes the change of the one without it.", "As the Fermi level rises through the gap, the defect's charge goes from +1 to 0, then −1. (+1/0) lies 1.25 eV above the valence-band top and 0.32 eV below the conduction-band bottom. (0/−1) lies 1.54 eV above the valence-band top and 0.03 eV below the conduction-band bottom.", "Counting from the valence-band top, the study from r²SCAN+rVV10's energies, in the same gap, has (+1/0) at 1.10 eV. That study's energy at a charge of 0 isn't plain r²SCAN's, whose self-interaction tends to spread a carrier. The trapped electron's energy is taken from its orbital, as calculated in the same structure without that carrier.", "At a charge of +1, it has 4 Te at 2.73 to 2.84 Å, where Cd had 4 Te at 2.82 Å. At a charge of 0, with one unpaired electron and 60% of the atoms' spin on one As, it has 4 Te at 2.74 to 3.26 Å, where Cd had 4 Te at 2.82 Å, and lies 0.8 Å off the site. At a charge of −1, it has 1 Cd at 2.67 Å and 3 Te at 2.74 to 2.90 Å, where Cd had 4 Te at 2.82 Å (of which 1 Te is now 3.53 Å away), and lies 1.0 Å off the site, and one Cd atom has moved 1.2 Å towards the defect's site.", "The defect's own relaxation in HSE06 gained 0.01 eV at +1, 0.01 eV at 0 and 0.01 eV at −1. With self-interaction taken out, the study in r²SCAN traps an electron 0.48 eV from the conduction-band bottom, at a charge of 0. Methods can differ by half an eV or more on such a carrier, even on one structure.", "At a charge of 0 the defect can capture a hole from the valence-band top, which frees 1.25 eV. The atoms then move, by 8.0 amu^½ Å in mass-weighted distance, and give 0.79 eV to phonons, so the emission peaks at 0.46 eV. Of that relaxation, 0.05 eV is the correction for the cell's size, mostly for the ions' polarisation beyond it. The motion and its forces are only those within the cell. By the forces that set off that motion, the phonons' mean energy is 11 meV, and so the Huang–Rhys factor is 71. That makes the band 0.22 eV wide at half its height in the cold, and 0.48 eV at 300 K. The two states' parabolas cross 0.07 eV up, which is the classical barrier to capture without light. Any error in HSE06's gap passes into these energies. Stiff modes rule the phonons' mean energy, so the Huang–Rhys factor is a lower bound. By these energies so much of what the capture frees goes to phonons that it would hardly give light, so its peak and width are only for information. This hybrid's light, as it's calculated here, wasn't checked against measurement. This capture's relaxation rests on one k-point in the first supercell, and has no usable check on more. ", "No starting structure put a second electron into the first one's distortion, so a state with two may lie lower than any here, which would deepen its level or add one.", "The level (0/−1) lies so near the conduction-band bottom that the charge −1 may not be stable."], "on DD-RSH-CAM": ["Our DFT code then relaxed the perfect cell and four of the defect's structures in DD-RSH-CAM, on the same lattice but without dispersion forces. The perfect cell's atoms hardly moved. The valence-band top is the perfect cell's highest level, moved by DD-RSH-CAM's step from its k-point to the true top, and the gap of 2.0 eV is DD-RSH-CAM's by our DFT code. DD-RSH-CAM's share of exact exchange falls from 100% at short range to 13% at long range, which is the inverse of the crystal's electronic permittivity, and is half way between at 0.4 Å.", "At each structure's end our DFT code searched for a lower electronic state, with the net spin free. The atoms were held in that search, so it can miss a state that is lower only once they have moved. For the states that count it found none more than 0.03 eV lower.", "With r²SCAN+rVV10, VASP also relaxed the states that are stable or nearly so in a larger supercell, of 128 atoms whose images lie 18.4 Å apart, and corrected them likewise. That changed their energies by +0.06 eV at +1, +0.14 eV at 0 and +0.16 eV at −1. In that cell they and the perfect crystal were last relaxed with four k-points in place of one, which by itself changed their energies by up to 0.04 eV, except that a state with a trapped or a widely spread carrier kept one, and takes that change from a state without it. DD-RSH-CAM wasn't run in that cell, and its energies at those charges are given the same changes. Any other charge takes the change of the nearest one that was repeated without a trapped carrier. Where its own electron is spread and not trapped, that state takes the change of the one without it.", "As the Fermi level rises through the gap, the defect's charge goes from +1 to 0, then −1. (+1/0) lies 1.43 eV above the valence-band top and 0.53 eV below the conduction-band bottom. (0/−1) lies 1.75 eV above the valence-band top and 0.21 eV below the conduction-band bottom.", "Counting from the valence-band top, the study from r²SCAN+rVV10's energies, in HSE06's gap of 1.6 eV, has (+1/0) at 1.10 eV. That puts (+1/0) 0.48 eV below HSE06's conduction-band bottom. That study's energy at a charge of 0 isn't plain r²SCAN's, whose self-interaction tends to spread a carrier. The trapped electron's energy is taken from its orbital, as calculated in the same structure without that carrier.", "At a charge of +1, it has 4 Te at 2.72 to 2.82 Å, where Cd had 4 Te at 2.82 Å. At a charge of 0, with one unpaired electron and 60% of the atoms' spin on one As, it has 4 Te at 2.72 to 3.25 Å, where Cd had 4 Te at 2.82 Å, and lies 0.8 Å off the site. At a charge of −1, it has 1 Cd at 2.69 Å and 3 Te at 2.73 to 2.89 Å, where Cd had 4 Te at 2.82 Å (of which 1 Te is now 3.50 Å away), and lies 1.0 Å off the site, and one Cd atom has moved 1.2 Å towards the defect's site.", "The defect's own relaxation in DD-RSH-CAM gained 0.01 eV at +1, 0.01 eV at 0 and 0.01 eV at −1. With self-interaction taken out, the study in r²SCAN traps an electron 0.48 eV from the conduction-band bottom, at a charge of 0. Methods can differ by half an eV or more on such a carrier, even on one structure.", "At a charge of 0 the defect can capture a hole from the valence-band top, which frees 1.43 eV. The atoms then move, by 8.2 amu^½ Å in mass-weighted distance, and give 0.80 eV to phonons, so the emission peaks at 0.63 eV. Of that relaxation, 0.06 eV is the correction for the cell's size, mostly for the ions' polarisation beyond it. The motion and its forces are only those within the cell. By the forces that set off that motion, the phonons' mean energy is 11 meV, and so the Huang–Rhys factor is 71. That makes the band 0.22 eV wide at half its height in the cold, and 0.48 eV at 300 K. The two states' parabolas cross 0.12 eV up, which is the classical barrier to capture without light. Any error in DD-RSH-CAM's gap passes into these energies. Stiff modes rule the phonons' mean energy, so the Huang–Rhys factor is a lower bound. This hybrid's light, as it's calculated here, wasn't checked against measurement. This capture's relaxation rests on one k-point in the first supercell, and has no usable check on more. ", "No starting structure put a second electron into the first one's distortion, so a state with two may lie lower than any here, which would deepen its level or add one."]}, "run_times": ["HSE06 single point, with a search for lower states, in our DFT code, 2 runs (54 atoms): 174 to 442 s each on 8 vCPUs (AMD EPYC).", "HSE06 relaxation, with a search for lower states, in our DFT code, 5 runs (54 atoms): 151 to 1,312 s each on 8 vCPUs (AMD EPYC, Intel Xeon).", "HSE06 band edges of the host in our DFT code (2 atoms): 4 s on 16 vCPUs (AMD EPYC).", "DD-RSH-CAM single point, with a search for lower states, in our DFT code, 2 runs (54 atoms): 171 to 529 s each on 8 vCPUs (AMD EPYC).", "DD-RSH-CAM relaxation, with a search for lower states, in our DFT code, 5 runs (54 atoms): 184 to 2,182 s each on 8 vCPUs (AMD EPYC, Intel Xeon).", "DD-RSH-CAM band edges of the host in our DFT code (2 atoms): 7 s on 16 vCPUs (AMD EPYC).", "HSE06 single point of a reference in our DFT code, 2 runs (2 atoms): 17 to 28 s each on 8 vCPUs (AMD EPYC).", "r²SCAN+rVV10 single point, with a search for lower states, in our DFT code, 3 runs (54 atoms): 55 to 258 s each on 8 vCPUs (AMD EPYC, Intel Xeon).", "r²SCAN+rVV10 single point of a reference in our DFT code, 2 runs (2 atoms): 4 to 8 s each on 8 vCPUs (AMD EPYC, Intel Xeon)."]}